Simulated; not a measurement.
{"formula": "Sc6ZnBi2", "space_group": "P-62m", "property": "optical response and colour of a metal", "method": {"name": "r²SCAN", "program": "dft", "known_error": "In our tests on 21 metals, its reflectance near 633 nm missed the measured one by 4 percentage points in the median, but by 19 to 28 in copper, TiN and AuAl₂, and in an earlier test by 38 in VN."}, "notes": ["The spectrum is that of independent particles, without local fields or spin–orbit coupling. The free electrons' damping isn't calculated, but taken as 0.1 eV. The transitions between bands are smeared by 0.1 eV, and their lifetimes, which would smooth peaks and dips, are left out.", "A reflectance is a flat surface's at normal incidence, and the colour is that of its mirror reflection in daylight. They and ε are means over polarisations. The film is free-standing and has that mean ε, and the sunlight is AM1.5G. The sphere is far smaller than the wavelength, and a value for a range is a mean over photon energy. The dip is the lowest clear local minimum from 390 to 750 nm, and its place is only rough.", "These are the figures of the magnetic order that is given, and can change much with that order. The plasma energy and colour can be far off if the moments are false.", "The lowest plasmon is taken as the first energy at which ε₁ rises through zero with an ε₂ under 2, or under 5 if that zero is sharp. The strongest peak of energy loss can lie far higher. Over 8 eV ε₁ often grazes zero, so the plasmon can be many eV wide, and another zero could have counted. Its energy hasn't been tested against measurement.", "The remaining notes are on the crystal's structure and ground state.", "r²SCAN can give a metal moments that are too large, or that the real one lacks, and can choose the wrong order."], "structure": {"cell": {"a": 7.714, "c": 4.153}, "sites": [["Sc", "3f", 0.3992, 0, 0], ["Sc", "3g", 0.7646, 0, 0.5], ["Zn", "1a", 0, 0, 0], ["Bi", "2d", "1/3", "2/3", 0.5]], "relaxed_in": "r²SCAN", "starting_structure": "a calculated one from the Alexandria database"}, "values": {"unscreened_plasma_energy_of_free_electrons_eV": 1.55, "least_unscreened_plasma_energy_over_polarisations_eV": 1.3, "polarisation_of_plasmon_and_onset": "along c", "lowest_plasmon_eV": 13.82, "interband_onset_eV": null, "reflectance_percent": {"450 nm": 38, "550 nm": 40, "633 nm": 45, "650 nm": 45}, "permittivity_at_633_nm": {"ε1": 2.5, "ε2": 14}, "dip_in_reflectance": {"wavelength_nm": 480, "reflectance_percent": 36}, "interband_ε2": {"0.5 eV": 19, "0.75 eV": 22, "1 eV": 23, "1.25 eV": 19, "1.5 eV": 25, "2 eV": 14, "3 eV": 11, "5 eV": 7.7}, "colour_CIELAB": {"L*": 70, "a*": 4, "b*": 4, "C*": 6}, "sunlight_absorbed_by_an_opaque_piece_percent": 53, "daylight_through_a_10_nm_film_percent": 37, "width_of_hyperbolic_range_eV": 0.0, "absorption_of_a_small_sphere_in_water_um2_per_um3": {"400 to 700 nm": 16, "700 to 1350 nm": 5.2}, "mean_interband_ε2_from_800_to_2500_nm": 22}, "ground_state": {"method": "r²SCAN", "program": "dft", "energy_above_hull_meV_per_atom": 13, "magnetic_order": "ferromagnetic"}, "notes_on_the_results": {"notes": ["The free electrons' plasma energy is 1.55 eV (1.3 across c and 2.0 along c). The plasmon is given for light polarised along c, where the crystal conducts best. That polarisation's ε₁ first rises through zero at 0.46 eV, but with an ε₂ of 28 that is too damped to count as a plasmon. The lowest zero that is sharp, or has little loss, is the plasmon at 13.82 eV.", "Up to 8 eV, the mean ε₂ of the transitions between bands has local peaks of 26 at 1.5 eV and 13 at 3.5 eV. For light polarised along c, the ε₂ of the transitions between bands is already over 1 at 0.3 eV, the lowest energy that is looked at, so no onset is given. A clear window, in which it stays under 1 just above the plasmon, is looked for only where the plasmon lies under 5 eV.", "At 633 nm, depending on the polarisation, it reflects 48% across c and 38% along c, a contrast of 10 points.", "The absorption of a small sphere of it in water has no strong, clear peak between 0.5 and 5 eV, but rises to 61 μm² per μm³ by 5 eV. The sphere's plasmon needs ε₁ near −3.5 and a small ε₂.", "From 3.83 eV to 4.22 eV, ε₁ is negative for one polarisation and positive for another, and that is the widest of several such stretches. But to count as hyperbolic it has to be larger in size than ε₂ in both, and no such range is 0.05 eV wide. Within that stretch it comes nearest at 3.96 eV, where ε is 2.4 + 8.5i across c and −1.9 + 11i along c."]}, "run_times": {"this_property": ["r²SCAN single point with independent-particle optics (9 atoms, 588 k-points, 148 bands, k·p interpolation between the k-points, spin-polarised): 4.4 min on 4 vCPUs (AMD EPYC)."]}}